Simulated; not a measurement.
{"formula": "Hf3RhCu2Al3", "space_group": "P-62m", "property": "Bader charges", "method": {"name": "r²SCAN, with Bader's analysis of the density", "program": "our DFT code", "known_error": "In our tests on over 100 crystals, our DFT code's and VASP's mean charges of an element differed by 0.01 e in the median, and by about 0.3 e at most, in perchlorates, where our DFT code's match a calculation with all the electrons."}, "notes": ["A Bader charge is not an oxidation state: in a salt it's usually smaller, and in an alloy it also counts how the atoms share the space.", "Our own script averages the atoms' charges, and gives any maximum of the density on a bond between two like atoms of a non-metal or metalloid to those atoms.", "Electrons between the atoms, as in an electride, count as an atom's unless the density has a maximum there.", "The values leave out spin–orbit coupling."], "values": {"mean_charges_e": {"Hf": 1.52, "Rh": -3.66, "Cu": -2.36, "Al": 1.27}, "mean_basin_volumes_Å3": {"Hf": 14.8, "Rh": 29.6, "Cu": 22.5, "Al": 9.4}}, "structure": {"cell": {"a": 6.478, "c": 4.05}, "sites": [["Hf", "3f", 0.4208, 0, 0], ["Rh", "1a", 0, 0, 0], ["Cu", "2d", "1/3", "2/3", 0.5], ["Al", "3g", 0.7533, 0, 0.5]], "relaxed_in": "r²SCAN", "starting_structure": "a calculated one from the Open Quantum Materials Database"}, "ground_state": {"method": "r²SCAN", "program": "our DFT code", "energy_above_hull_meV_per_atom": 0, "magnetic_order": "none"}, "run_times": {"this_property": ["Our DFT code, r²SCAN single point with Bader charges (9 atoms, 768 k-points): 52 s on 4 vCPUs (AMD EPYC)."]}}